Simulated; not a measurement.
{"step": "SiCl(CH3)2* → Si(CH3)2* + Cl*", "face": "Co(0001)", "about": "Part of a network of reactions for the thermal atomic layer deposition of Co on itself. The slab was cut from the crystal at rev-vdW-DF2's lattice (a = 2.478, c = 4.003 Å), and is 6.0 Å thick, with its lowest 50% of atoms held. It's a magnet in rev-vdW-DF2, with up to 1.7 μB on an atom, and the learned potentials that proposed its structures take no spin. In rev-vdW-DF2's tests of this slab with Cl, CO and an adatom, a finer k-mesh than the energies' moved an energy of adsorption by up to 0.02 eV (1.2%), a wider cell (where the site was the same) by 0.01 eV (0.7%), and more held layers by 0.02 eV (0.9%), where the percentages are of those energies' mean size. r²SCAN+rVV10 makes the clean slab a stronger magnet than rev-vdW-DF2 does (1.80 μB an atom against 1.67), and can stand apart on it: counted from CH₄ and H₂, it puts a C atom 0.67 eV higher, against at most 0.13 on the pure metals without spin.", "method": "Plane-wave PAW DFT in our DFT code. rev-vdW-DF2 made the structures and vibrations, from starts that learned potentials proposed, and r²SCAN+rVV10, optB88-vdW and RPBE are single points on those structures. optB88-vdW is close kin to rev-vdW-DF2, so their agreement shows little, and RPBE has no dispersion, so it binds large fragments too weakly. A star marks what is adsorbed. Each fragment is alone in its cell on a clean face, where a film that grows is crowded and rough. Energies are electronic, with no zero-point energy unless they say so. The slab is Co64, with its lowest 32 atoms held, in a cell of 0.85 nm² by 22.5 Å, with a dipole correction. Its k-mesh is 2×2 shifted for structures and 3×3 shifted for energies, which are extrapolated from a Gaussian smearing of 0.2 eV. Each energy had a search for lower electronic states. rev-vdW-DF2's also tested for a magnet, and the other methods have spin only where it found one. Wavenumbers are with the slab held still, so by the reduced mass the stretch of a bond to one of its atoms is too low, by up to about half where that atom is much the lighter. Reactants and products are each at their lowest found, and apart, from runs that aren't among those timed here. Atoms count as bonded within 1.22 times the sum of their covalent radii plus 0.1 Å, and hollows of different stacking aren't told apart.", "search": "The learned potential PET-MAD began 18 scans and 40 guesses with the bonds half made, and refined the lowest, which it also tried at 24 other places. Another learned potential climbed from 32 copies of the lowest tops. DFT tried 4 of the lowest paths, and a lower one may exist. Moves between sites and conformers are taken to be faster than the step. One calculator jumped between all these structures, which is the likely cause of any warning on its trajectory's energy.", "known_errors": ["Against 15 barriers of small molecules on Ru, Rh, Ir and NiAl, derived from measurements (three are those of functionals that match molecular beams, one of them RPBE), the mean absolute error was 0.41 eV (46% of the mean size) in rev-vdW-DF2, 0.50 (55%) in r²SCAN+rVV10, 0.35 (39%) in optB88-vdW and 0.16 (18%) in RPBE. On average rev-vdW-DF2 put the 7 from the gas 0.56 eV (77%) too low, the 5 splittings on the surface 0.29 eV (31%) too low and the 3 recombinations 0.28 eV (22%) too high. In rev-vdW-DF2, 29 differences between them of over 0.2 eV (0.87 on average) were 58% off, and 86% had the right sign. So rev-vdW-DF2 missed our pass mark (0.2 eV and 25%, with differences under 50% off and 85% right in sign). RPBE met it. Trends between faces are barely tested. No measured case had a halogen, a precursor or a large ligand, or was on Mo or a silicide.", "A random 162 steps were searched again on PET-MAD alone, about three times as hard and from another seed. In rev-vdW-DF2 its top was over 0.1 eV lower (about 14% of a typical barrier) in 24, and that much higher in 11. Only 10 of the lower ones were converged saddles that lead to the products, and those were at most 0.5 eV lower.", "As a test of the program alone, VASP made r²SCAN+rVV10 single points on the same structures for 1099 steps of smaller fragments without spin. Its barriers differed from our DFT code's by a mean 0.004 eV (0.6% of their mean size), and by at most 0.03."], "outcome": "The top is a saddle that was converged on DFT's forces, with a negative curvature along its mode. DFT relaxations from its two sides gave the structures before and after it. Those could stop at 0.05 eV/Å, so either may be a shelf and no true minimum.", "top_above_the_reactants_eV": {"rev-vdW-DF2": 0.02, "r²SCAN+rVV10": -0.02, "optB88-vdW": 0.05, "RPBE": 0.08, "range": "0.10 eV, of values near zero (0.07 eV without RPBE)"}, "reaction_energy_eV": {"rev-vdW-DF2": -0.41, "r²SCAN+rVV10": -0.52, "optB88-vdW": -0.33, "RPBE": -0.31, "range": "0.21 eV, 54% of their mean size (0.19 eV without RPBE)", "signs": "agree"}, "rates": {"about": "By transition-state theory, at kT/h over the highest in free energy of the top and the two sides, with no tunnelling, diffusion or count of equivalent paths. Where two fragments meet, a constant is per site, and is to be multiplied by both coverages. The adsorbate's atoms vibrate harmonically on a rigid slab, with imaginary modes and those under 50 cm⁻¹ raised to that, which understates the entropy of what is loosely bound.", "°C": [200, 300, 400], "forward": {"rev-vdW-DF2_zero_point_change_to_the_top_eV": -0.01, "rev-vdW-DF2_prefactor_over_the_top_at_300_°C_per_s": "1.8e+12", "log10_rate_constant_per_s": {"rev-vdW-DF2": [12.1, 12.1, 12.2], "r²SCAN+rVV10": [12.6, 12.6, 12.5], "optB88-vdW": [11.8, 11.9, 12.0], "RPBE": [11.5, 11.6, 11.7], "range": [1.1, 1.0, 0.8], "range_without_RPBE": [0.8, 0.7, 0.5]}}, "backward": {"rev-vdW-DF2_zero_point_change_to_the_top_eV": 0.02, "rev-vdW-DF2_prefactor_over_the_top_at_300_°C_per_s": "1.7e+12", "log10_rate_constant_per_s": {"rev-vdW-DF2": [7.5, 8.3, 8.9], "r²SCAN+rVV10": [6.8, 7.7, 8.4], "optB88-vdW": [8.0, 8.7, 9.2], "RPBE": [8.0, 8.7, 9.2], "range": [1.2, 1.0, 0.8], "range_without_RPBE": [1.2, 1.0, 0.8]}}}, "in_rev-vdW-DF2": {"apart": {"SiCl(CH3)2*": "Si to 1 Co; Cl to 1 Co", "Si(CH3)2*": "Si to 3 Co", "Cl*": "Cl to 3 Co"}, "along_the_path": {"before": {"eV_against_the_top_on_the_structures_mesh": -0.02, "parting_Si5–Cl10_Å": 2.25, "bonded": "Si to 1 Co; Cl to 1 Co"}, "top": {"eV_against_the_top_on_the_structures_mesh": 0.0, "parting_Si5–Cl10_Å": 2.33, "bonded": "Si to 2 Co; Cl to 1 Co"}, "after": {"eV_against_the_top_on_the_structures_mesh": -0.3, "parting_Si5–Cl10_Å": 3.16, "bonded": "Si to 3 Co; Cl to 3 Co"}}, "at_the_top": {"bonds_to_the_slab_Å": {"Si5–Co(s)": [2.27, 2.61], "Cl10–Co(s)": [2.37]}, "own_bonds_Å": {"C1–Si5": 1.89, "Si5–C6": 1.89, "Si5–Cl10": 2.33}, "bader_charge_e": -0.06, "bader_charges_e": {"C1": -0.7, "Si5": 1.88, "C6": -0.71, "Cl10": -0.64}, "work_function_eV": {"clean": 5.21, "with_it": 4.63}, "d_band_centre_of_the_bonded_atoms_when_clean_eV": -1.39, "moment_of_the_cell_μB": {"clean": 106.89, "with_it": 106.08}, "largest_move_of_a_slab_atom_Å": 0.08, "wavenumbers_cm-1": "24i 26 42 134 140 166 167 175 184 209 259 292 631 660 726 733 767 829 1219 1229 1381 1383 1392 1395 2916 2920 2991 2997 3004 3007", "structure_Å": "C1 0.00 0.00 3.21; H2 -0.67 0.87 3.29; H3 -0.59 -0.83 2.78; H4 0.34 -0.29 4.22; Si5 1.47 0.46 2.12; C6 2.66 1.49 3.16; H7 2.26 2.51 3.26; H8 2.76 1.05 4.17; H9 3.66 1.56 2.71; Cl10 2.60 -1.56 2.35; Co(s) 2.22 -0.98 0.08; Co(s) 0.98 1.18 0.02"}}, "run_times": ["a search for a fragment's poses with the learned potential PET-MAD (74 atoms): 618 s on 16 vCPUs (AMD EPYC).", "a search for a step's saddles with the learned potential PET-MAD (74 atoms): 981 s on 16 vCPUs (AMD EPYC).", "rev-vdW-DF2 search for a saddle and its ends in our DFT code, with the learned potential PET-MAD choosing the steps, 2 runs (74 atoms): 458 to 1,870 s each on 16 vCPUs (AMD EPYC).", "rev-vdW-DF2 relaxation of a slab in our DFT code (64 atoms): 82 s on 16 vCPUs (Intel Xeon).", "rev-vdW-DF2 single point on a slab in our DFT code, with a search for lower electronic states, 3 runs (64 to 74 atoms): 138 to 954 s each on 16 vCPUs (Intel Xeon).", "r²SCAN+rVV10 single point on a slab in our DFT code, with a search for lower electronic states, 2 runs (64 to 74 atoms): 241 to 280 s each on 16 vCPUs (AMD EPYC).", "optB88-vdW single point on a slab in our DFT code, with a search for lower electronic states, 2 runs (64 to 74 atoms): 171 to 277 s each on 16 vCPUs (AMD EPYC, Intel Xeon).", "RPBE single point on a slab in our DFT code, with a search for lower electronic states, 2 runs (64 to 74 atoms): 124 to 135 s each on 16 vCPUs (AMD EPYC).", "searches for saddles and their ends with a learned potential, and not DFT (74 atoms): 25 s on one shared H100.", "rev-vdW-DF2 force constants of an adsorbate by finite differences in our DFT code, 2 runs (74 atoms): 851 to 1,821 s each on 16 vCPUs (Intel Xeon)."]}